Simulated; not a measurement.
{"formula": "Ba2BiAlO6", "space_group": "Fm-3m", "property": "lattice thermal conductivity", "of": {"temperature_K": 600}, "method": {"name": "the phonons' Boltzmann equation with three-phonon, four-phonon and isotope scattering, and wave-like tunnelling between branches, on forces from r²SCAN", "program": "The DFT code, phono3py 4.13 and FourPhonon 1.3, with our own scripts for the force constants", "known_error": "In our test of r²SCAN near 300 K on 7 crystals with such strongly damped phonons, it was typically a factor of 1.4 from the measured value, and mostly too low."}, "notes": ["The crystal is taken as perfectly ordered, and any mixing of its elements on one kind of site, as in a solid solution, would usually lower the conductivity, and greatly if their masses differ widely.", "The conductivity is a mean over directions, for the perfect lattice as it is at 0 K, whether or not that survives to this temperature.", "The force constants were fitted to the forces in 52 randomly displaced supercells, without the long-range forces of Born charges, for which the crystal's gap in r²SCAN is too narrow.", "The strongest bonds set the cubic forces' share, which says little of a loosely held atom.", "The carriers' medians are weighted by the heat that each mode carries, and that of the free path needn't be the product of the other two. These medians follow whichever modes still carry the heat, so more scattering can raise them.", "Branches are counted from the lowest at each wavevector.", "The phonons' mesh has 729 wavevectors, and a listed mode's share of the heat is that of all its equivalent wavevectors together. The modes nearest Γ also stand for the longer waves that the mesh misses, so their shares, and those of the lowest frequencies, depend on the mesh.", "Tunnelling between branches is in the conductivity, and is left out of the shares of the heat and of the medians.", "Wavevectors q are in the reciprocal axes of the conventional cell.", "The vibrations are calculated without spin–orbit coupling, which can shift them with such heavy atoms."], "caution": "Some of these results are doubtful; see the notes after them.", "values": {"conductivity_W_per_m_K": 2.8, "isotopically_pure_conductivity_W_per_m_K": 2.8, "conductivity_in_100_nm_grains_W_per_m_K": 2.5, "frequency_below_which_heat_is_carried_in_100_nm_grains_cm-1": {"50%": 85, "90%": 318}, "percent_of_heat_by_the_lowest_three_branches_in_100_nm_grains": 56, "lattice_thermal_diffusivity_mm2_per_s": 0.96, "isochoric_heat_capacity_MJ_per_m3_K": 2.93, "heat_carriers": {"median_free_path_nm": 6.8, "median_speed_km_per_s": 3.2, "median_lifetime_ps": 2.7, "percent_of_heat_capacity_that_carries_half_the_heat": 1.2}, "frequency_below_which_heat_is_carried_cm-1": {"50%": 77, "90%": 291}, "percent_of_heat_by_frequency_cm-1": {"0 to 50": 29, "50 to 100": 31, "100 to 150": 6, "150 to 200": 11, "200 to 250": 9, "250 to 300": 4, "300 to 350": 2, "350 to 400": 1, "400 to 450": 2, "over 450": 4}, "percent_of_heat_by_branch": {"1": 16, "2": 21, "3": 25, "4": 1, "5": 1, "6": 1, "7 to 30": 34}, "modes_that_carry_the_most_heat": [{"branch": 3, "at": "q = (1/9, 1/9, 1/9)", "equivalent_wavevectors": 8, "frequency_cm-1": 49, "speed_km_per_s": 5.9, "lifetime_ps": 11, "percent_of_heat": 10.4}, {"branch": 3, "at": "q = (1/3, 1/9, 1/9)", "equivalent_wavevectors": 24, "frequency_cm-1": 85, "speed_km_per_s": 4.8, "lifetime_ps": 3.1, "percent_of_heat": 4.2}, {"branch": 3, "at": "q = (2/9, 2/9, 0)", "equivalent_wavevectors": 12, "frequency_cm-1": 75, "speed_km_per_s": 5.1, "lifetime_ps": 4.5, "percent_of_heat": 3.8}, {"branch": 2, "at": "q = (2/9, 0, 0)", "equivalent_wavevectors": 6, "frequency_cm-1": 35, "speed_km_per_s": 3.6, "lifetime_ps": 15, "percent_of_heat": 3.8}, {"branch": 1, "at": "q = (2/9, 0, 0)", "equivalent_wavevectors": 6, "frequency_cm-1": 35, "speed_km_per_s": 3.6, "lifetime_ps": 15, "percent_of_heat": 3.8}, {"branch": 2, "at": "q = (1/3, 1/9, 1/9)", "equivalent_wavevectors": 24, "frequency_cm-1": 53, "speed_km_per_s": 3.1, "lifetime_ps": 6.1, "percent_of_heat": 3.6}, {"branch": 2, "at": "q = (2/9, 2/9, 0)", "equivalent_wavevectors": 12, "frequency_cm-1": 49, "speed_km_per_s": 3.4, "lifetime_ps": 8.2, "percent_of_heat": 3.1}, {"branch": 3, "at": "q = (2/9, 0, 0)", "equivalent_wavevectors": 6, "frequency_cm-1": 50, "speed_km_per_s": 5.3, "lifetime_ps": 5.6, "percent_of_heat": 3.1}], "heat_capacity_weighted_anharmonic_linewidth_percent_of_frequency": 7.3, "cubic_forces_at_classical_thermal_displacements_percent_of_harmonic": 23, "four_phonon_percent_of_heat_carrying_phonons_scattering": 14, "tunnelling_percent_of_conductivity": 21}, "structure": {"cell": {"a": 8.128}, "sites": [["Ba", "8c", 0.25, 0.25, 0.25], ["Bi", "4a", 0, 0, 0], ["Al", "4b", 0.5, 0.5, 0.5], ["O", "24e", 0.2597, 0, 0]], "relaxed_in": "r²SCAN", "starting_structure": "a calculated one from the Alexandria database"}, "ground_state": {"method": "r²SCAN", "program": "dft", "energy_above_hull_meV_per_atom": 27, "magnetic_order": "none"}, "notes_on_the_results": {"notes": ["The conductivity would be 14% higher without four-phonon scattering, and 1% lower in the relaxation-time approximation.", "Our own correction for the longest sound waves, which phono3py's mesh samples poorly, gives 10% of the conductivity.", "The grains' walls are taken to scatter every phonon. The conductivity in grains includes 0.60 W/(m K) of tunnelling, which was calculated again with the walls' scattering added to the modes' widths.", "Tunnelling isn't calculated again for the mean values without four-phonon scattering and with one isotope of each element, but is held at 0.60 W/(m K).", "By the fitted force constants, the lowest optical mode at Γ is 115 cm⁻¹, with 100% of its kinetic energy on O; and the lowest mode of the waves that double the cell, at L, is 85 cm⁻¹, moving the atoms mostly across the wavevector, with 57% of its kinetic energy on Ba and 34% on Bi. A mode can be low because its atoms are heavy, so these shares needn't show which atom is held most loosely.", "At 600 K its phonons are strongly damped. Heat then also shifts their frequencies, which is left out, and can change the value by a third or more.", "A separate calculation of its harmonic spectrum, by frozen waves, found no imaginary mode at its own wavevectors.", "The remaining notes are on the crystal's structure and ground state.", "In r²SCAN, a gap as narrow as this crystal's is often half the real one, or less."]}, "run_times": {"this_property": ["Drawing of randomly displaced supercells: 1 s on 4 vCPUs (AMD EPYC).", "r²SCAN single point, 56 runs: from 10 s (30 atoms, 45 k-points) to 38 s (50 atoms, 72 k-points) on 16 vCPUs (AMD EPYC), summing to 18 min.", "phono3py and FourPhonon, phonon Boltzmann transport with three-phonon scattering and randomly sampled four-phonon processes, after a fit of force constants to given forces (10 atoms, 729 three-phonon q-points): 51 s on 16 vCPUs (AMD EPYC).", "Together these used 5.1 vCPU-hours."]}}